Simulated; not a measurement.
{"formula": "Nb4FeRu5", "space_group": "C2/m", "property": "relaxed structure and formation energy", "method": {"name": "r²SCAN", "program": "dft", "known_error": "On magnetic metals in our tests, it missed measured formation enthalpies by 0.08 eV per atom and volumes by 2% on average. Its competing phases and elements may have used any of our builds. Put on one zero, their energies agreed within 0.13 meV per atom in nine of ten, but about one magnetic run in fifty ended in another state."}, "notes": ["A learned potential took the relaxation's first steps, and DFT finished it. No distortion of lower symmetry was looked for, except any that an order of spins or orbitals brings, so the crystal may be unstable against one.", "The hull is built from a list of measured and predicted phases of these elements, in the same method. Most of those were relaxed by a learned potential and then loosely by DFT, which in a few left the potential's cell as it was.", "In our tests the cohesive energies of 22 transition metals missed by 0.4 eV per atom on average, and a compound carries its elements' errors in proportion.", "The states at the Fermi level are averaged over about 0.1 eV.", "A label such as Nb1 counts that element's sites, in the structure's order.", "The formation energy is relative to bcc Nb, ferromagnetic bcc Fe and hcp Ru.", "Our list of phases has no other structure of this formula, so none was compared.", "r²SCAN puts the magnetic metals Cr, Fe and Co too low in energy beside many of their compounds, so one that has been made can seem unstable, most of all where that element is among its competing phases. In our tests, the formation energies of CoSb, Co₂P, Zr₂Co, HfCo₂, FeGe, FeSi and Cr₃Si lay about 0.1 to 0.2 eV per atom above measured ones, but those of Pt's alloys with Cr or Fe (CrPt₃, FePt, FePt₃ and Fe₃Pt) lay about as far below.", "r²SCAN can give a metal moments that are too large, or that the real one lacks, and can choose the wrong order."], "values": {"formation_energy_eV_per_atom": -0.224, "energy_above_hull_meV_per_atom": 52, "cohesive_energy_eV_per_atom": 6.41, "band_gap_eV": 0.0, "states_at_fermi_level_per_eV_per_atom": 0.48, "unenhanced_sommerfeld_coefficient_mJ_per_K2_per_mol_of_atoms": 1.13, "density_g_per_cm3": 10.18, "volume_Å3_per_atom": 15.21, "magnetic_order": "ferromagnetic", "kind_of_order_is_decided_in_this_method": true, "net_moment_μB_per_formula_unit": 1.91, "dimensions_of_bonding": 3, "is_polar": false, "nearest_neighbours_Å": {"Nb–Ru": 2.58, "Nb–Fe": 2.63, "Fe–Ru": 2.67}, "neighbours": {"Nb1": "7 Ru (3 at 2.58, 3 at 2.67 and 1 at 2.77 Å), 1 Fe at 2.63 Å and 5 Nb (2 at 3.16, 2 at 3.23 and 1 at 3.40 Å)", "Nb2": "8 Ru at 2.63 to 3.03 Å, 2 Fe at 2.75 Å and 5 Nb at 3.16 to 3.46 Å", "Fe": "6 Nb (2 at 2.63 and 4 at 2.75 Å) and 6 Ru (2 at 2.67 and 4 at 2.99 Å) [distorted cuboctahedron]", "Ru1": "2 Fe at 2.67 Å, 4 Nb at 2.73 Å and 6 Ru (2 at 2.74 and 4 at 2.94 Å) [cuboctahedron]", "Ru2": "7 Nb at 2.58 to 3.03 Å and 6 Ru (1 at 2.74, 3 at 3.01 and 2 at 3.04 Å)", "Ru3": "6 Nb at 2.58 to 2.79 Å, 5 Ru (2 at 2.94 and 3 at 3.01 Å) and 2 Fe at 2.99 Å"}, "lowest_mixture_of_other_formulas": [{"formula": "NbRu", "space_group": "Immm", "share_of_atoms": 0.6, "formation_energy_eV_per_atom": -0.309, "structure_is_by_analogy": true}, {"formula": "NbFeRu2", "space_group": "Fm-3m", "share_of_atoms": 0.4, "formation_energy_eV_per_atom": -0.228, "structure_is_from": "the Materials Project"}], "energy_above_that_mixture_meV_per_atom": 52}, "structure": {"cell": {"a": 14.391, "b": 4.284, "c": 5.337, "beta": 112.36}, "sites": [["Nb", "4i", 0.1955, 0, 0.1253], ["Nb", "4i", 0.4193, 0, 0.6629], ["Fe", "2a", 0, 0, 0], ["Ru", "2c", 0, 0, 0.5], ["Ru", "4i", 0.2025, 0, 0.6146], ["Ru", "4i", 0.3829, 0, 0.1394]], "relaxed_in": "r²SCAN", "before_relaxation": {"source": "a calculated one from the Alexandria database", "space_group": "C2/m", "cell": {"a": 14.411, "b": 4.286, "c": 5.4, "beta": 111.61}, "sites": [["Nb", "4i", 0.1942, 0, 0.1254], ["Nb", "4i", 0.4186, 0, 0.6637], ["Fe", "2a", 0, 0, 0], ["Ru", "2c", 0, 0, 0.5], ["Ru", "4i", 0.2035, 0, 0.6185], ["Ru", "4i", 0.3846, 0, 0.1433]]}}, "run_times": {"relaxation_and_ground_state": ["The learned potential PET-OMat, first guess at the structure, which DFT may not use (10 atoms): 8 s on 4 vCPUs (AMD EPYC).", "r²SCAN single point, 2 runs (10 atoms): 17 s (320 k-points, light settings) and 18 s (72 k-points, spin-polarised) on 4 vCPUs (AMD EPYC).", "r²SCAN single point, 19 runs (spin-polarised): from 10 s (10 atoms, 243 k-points, light settings) to 84 s (40 atoms, 144 k-points) on 16 vCPUs (AMD EPYC), summing to 8.9 min.", "r²SCAN relaxation (10 atoms, 243 k-points, spin-polarised, 8 steps): 30 s on 16 vCPUs (AMD EPYC).", "r²SCAN single point with band energies (10 atoms, 576 k-points, bands at 433 k-points, spin-polarised): 23 s on 16 vCPUs (AMD EPYC).", "Together these used 2.7 vCPU-hours."]}}